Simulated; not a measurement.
{"fragment": "NH2", "formula": "H2N", "face": "Mo₃Si(110)", "about": "Part of a network of reactions for the thermal atomic layer deposition of Mo3Si on itself. The slab was cut from the crystal at rev-vdW-DF2's lattice (a = 4.891 Å), and is 6.7 Å thick, with its lowest 44% of atoms held and Si outermost. In rev-vdW-DF2 it had the lowest surface energy of 15 endings of 5 low-index faces that aren't polar, each in its smallest cell, at chemical potentials midway between those of the film's equilibria with its two neighbouring solids. In rev-vdW-DF2's tests of this slab with Cl, CO and an adatom, a finer k-mesh than the energies' moved an energy of adsorption by up to 0.008 eV (0.5%), a wider cell (where the site was the same) by 0.005 eV (0.3%), and more held layers by 0.05 eV (3.1%), where the percentages are of those energies' mean size.", "method": "Plane-wave PAW DFT. rev-vdW-DF2 made the structures and vibrations, from starts that learned potentials proposed, and r²SCAN+rVV10, optB88-vdW and RPBE are single points on those structures. optB88-vdW is close kin to rev-vdW-DF2, so their agreement shows little, and RPBE has no dispersion, so it binds large fragments too weakly. A star marks what is adsorbed. Each fragment is alone in its cell on a clean face, where a film that grows is crowded and rough. Energies are electronic, with no zero-point energy unless they say so. The slab is Mo48Si24, with its lowest 32 atoms held, in a cell of 1.35 nm² by 22.5 Å, with a dipole correction. Its k-mesh is 2×2 shifted for structures and 3×3 shifted for energies, which are extrapolated from a Gaussian smearing of 0.2 eV. Each energy had a search for lower electronic states. rev-vdW-DF2's also tested for a magnet, and the other methods have spin only where it found one. Free molecules and solids were relaxed in rev-vdW-DF2 too, in cells and meshes of their own, and each method has one cutoff for them and the slab. Atoms count as bonded within 1.22 times the sum of their covalent radii plus 0.1 Å, and hollows of different stacking aren't told apart. Wavenumbers are with the slab held still, so by the reduced mass the stretch of a bond to one of its atoms is too low, by up to about half where that atom is much the lighter.", "search": "The learned potential PET-MAD relaxed 32 starts, which were made by docking it at random sites. It then tried 16 changes to the lowest. Another learned potential relaxed 96 more starts. DFT relaxed 2 of the proposed structures.", "known_errors": ["Against 9 binding energies of H, O and small molecules on Ru, Rh and Ir, derived from measurements, the mean absolute error was 0.33 eV (29% of the mean size) in rev-vdW-DF2, 0.49 (43%) in r²SCAN+rVV10, 0.33 (29%) in optB88-vdW and 0.29 (25%) in RPBE. In rev-vdW-DF2, all of them were too strong. RPBE's error is mostly that of NH₃ and two alkanes, which it binds too weakly or not at all. In rev-vdW-DF2, 7 differences between them of over 0.2 eV (0.61 on average) were 25% off, and 100% had the right sign. So rev-vdW-DF2 missed our pass mark (0.2 eV and 25%, with differences under 50% off and 85% right in sign). Trends between faces are barely tested. No measured case had a halogen, a precursor or a large ligand, or was on Mo or a compound.", "A random 75 early fragments were searched again, about three times as hard and from another seed. In rev-vdW-DF2 that found a state over 0.1 eV lower (3% of a mean formation energy) in 6 of them, by at most 0.8 eV. The larger ones among them had had about 50 to 65 starts on PET-MAD, where later ones have 112."], "formation_energy_eV": {"reaction": "NH3(g) → NH2* + 0.5 H2(g)", "rev-vdW-DF2": -0.87, "r²SCAN+rVV10": -0.9, "optB88-vdW": -0.88, "RPBE": -0.39, "range": "0.51 eV, 67% of their mean size (0.03 eV without RPBE)", "signs": "agree"}, "in_rev-vdW-DF2": {"bonded": "N to 1 Mo and 1 Si", "bonds_to_the_slab_Å": {"N1–Si(s)": [1.82], "N1–Mo(s)": [2.31]}, "own_bonds_Å": {"N1–H2": 1.02, "N1–H3": 1.02}, "bader_charge_e": -0.69, "bader_charges_e": {"N1": -1.44, "H2": 0.38, "H3": 0.38}, "work_function_eV": {"clean": 4.7, "with_it": 4.38}, "d_band_centre_of_the_bonded_atoms_when_clean_eV": -0.28, "largest_move_of_a_slab_atom_Å": 0.1, "wavenumbers_cm-1": "172 268 532 622 738 807 1493 3334 3437", "poses_and_their_eV_above_it_on_the_structures_mesh": [["N to 1 Mo and 1 Si", 0.0], ["N to 1 Mo and 1 Si", 0.41]], "structure_Å": "N1 0.00 0.00 1.31; H2 0.26 0.91 1.70; H3 -0.35 -0.63 2.04; Mo(s) -1.32 0.19 -0.58; Si(s) 1.11 -0.71 0.05"}, "run_times": ["a search for a fragment's poses with the learned potential PET-MAD (75 atoms): 62 s on 16 vCPUs (AMD EPYC).", "relaxations with a learned potential, and not DFT (75 atoms): 11 s on one shared H100.", "rev-vdW-DF2 relaxation of a slab, 3 runs (72 to 75 atoms): 31 to 122 s each on 16 vCPUs (AMD EPYC, Intel Xeon).", "rev-vdW-DF2 single point on a slab, with a search for lower electronic states, 3 runs (72 to 75 atoms): 19 to 259 s each on 16 vCPUs (AMD EPYC).", "r²SCAN+rVV10 single point on a slab, with a search for lower electronic states, 2 runs (72 to 75 atoms): 95 to 190 s each on 16 vCPUs (AMD EPYC, Intel Xeon).", "optB88-vdW single point on a slab, with a search for lower electronic states, 2 runs (72 to 75 atoms): 30 to 51 s each on 16 vCPUs (AMD EPYC).", "RPBE single point on a slab, with a search for lower electronic states, 2 runs (72 to 75 atoms): 29 to 39 s each on 16 vCPUs (AMD EPYC).", "rev-vdW-DF2 force constants of an adsorbate by finite differences in the DFT code (75 atoms): 352 s on 16 vCPUs (Intel Xeon)."]}